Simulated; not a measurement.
{"formula": "Ta4Mn3Co", "space_group": "Pmmm", "property": "relaxed structure and formation energy", "method": {"name": "r²SCAN", "program": "our DFT code", "known_error": "On magnetic metals in our tests, it missed measured formation enthalpies by 0.08 eV per atom and volumes by 2% on average. Its competing phases and elements may have used any of our builds. Put on one zero, their energies agreed within 0.13 meV per atom in nine of ten, but about one magnetic run in fifty ended in another state."}, "notes": ["A learned potential took the relaxation's first steps, and DFT finished it. No distortion of lower symmetry was looked for, except any that an order of spins or orbitals brings, so the crystal may be unstable against one.", "The values with spin–orbit coupling rest on a further run, with no atom moved and the spins started along c. All the others leave it out. In our tests on six compounds, our DFT code and VASP differed by 0.01 eV per atom on average in the coupling's effect on the formation energy.", "The hull is built from a list of measured and predicted phases of these elements, in the same method. Most of those were relaxed by a learned potential and then loosely by DFT, which in a few left the potential's cell as it was.", "In our tests the cohesive energies of 22 transition metals missed by 0.4 eV per atom on average, and a compound carries its elements' errors in proportion.", "The states at the Fermi level are averaged over about 0.1 eV.", "A label such as Ta1 counts that element's sites, in the structure's order.", "The formation energy is relative to bcc Ta, antiferromagnetic δ-Mn (lower in r²SCAN than its usual form) and ferromagnetic fcc Co (lower in r²SCAN than its usual form).", "Our list of phases has no other structure of this formula, so none was compared.", "r²SCAN puts the magnetic metals Cr, Fe and Co too low in energy beside many of their compounds, so one that has been made can seem unstable, most of all where that element is among its competing phases. In our tests, the formation energies of CoSb, Co₂P, Zr₂Co, HfCo₂, FeGe, FeSi and Cr₃Si lay about 0.1 to 0.2 eV per atom above measured ones, but those of Pt's alloys with Cr or Fe (CrPt₃, FePt, FePt₃ and Fe₃Pt) lay about as far below.", "r²SCAN can give a metal moments that are too large, or that the real one lacks, and can choose the wrong order."], "values": {"formation_energy_eV_per_atom": -0.141, "energy_above_hull_meV_per_atom": 19, "cohesive_energy_eV_per_atom": 5.92, "band_gap_eV": 0.0, "states_at_fermi_level_per_eV_per_atom": 0.29, "unenhanced_sommerfeld_coefficient_mJ_per_K2_per_mol_of_atoms": 0.68, "density_g_per_cm3": 13.84, "volume_Å3_per_atom": 14.21, "magnetic_order": "ferromagnetic", "kind_of_order_is_decided_in_this_method": true, "net_moment_μB_per_formula_unit": 1.75, "formation_energy_with_spin_orbit_eV_per_atom": -0.155, "band_gap_with_spin_orbit_eV": 0.0, "states_at_fermi_level_with_spin_orbit_per_eV_per_atom": 0.28, "dimensions_of_bonding": 3, "is_polar": false, "nearest_neighbours_Å": {"Ta–Mn": 2.63, "Ta–Co": 2.64}, "neighbours": {"Ta1": "8 Mn at 2.64 Å and 6 Ta (4 at 3.04 and 2 at 3.05 Å)", "Ta2": "4 Mn at 2.64 Å, 4 Co at 2.64 Å and 6 Ta (2 at 3.05 and 4 at 3.07 Å)", "Ta3": "6 Mn (2 at 2.63 and 4 at 2.64 Å), 2 Co at 2.66 Å and 6 Ta (2 at 3.04, 2 at 3.05 and 2 at 3.07 Å)", "Mn1": "8 Ta (4 at 2.63 and 4 at 2.64 Å) and 6 Mn (2 at 3.05 and 4 at 3.06 Å)", "Mn2": "8 Ta at 2.64 Å, 2 Co at 3.05 Å and 4 Mn (2 at 3.05 and 2 at 3.06 Å)", "Co": "8 Ta (4 at 2.64 and 4 at 2.66 Å), 4 Mn at 3.05 Å and 2 Co at 3.05 Å"}, "lowest_mixture_of_other_formulas": [{"formula": "TaMn", "space_group": "Pm-3m", "share_of_atoms": 0.688, "formation_energy_eV_per_atom": -0.131, "structure_is_by_analogy": true}, {"formula": "Ta2Co", "space_group": "I4/mcm", "share_of_atoms": 0.188, "formation_energy_eV_per_atom": -0.18, "structure_is_from": "the Materials Project"}, {"formula": "TaMnCo2", "space_group": "Fm-3m", "share_of_atoms": 0.125, "formation_energy_eV_per_atom": -0.286, "structure_is_from": "our own calculations"}], "energy_above_that_mixture_meV_per_atom": 19}, "structure": {"cell": {"a": 3.05, "b": 4.32, "c": 8.626}, "sites": [["Ta", "1a", 0, 0, 0], ["Ta", "1c", 0, 0, 0.5], ["Ta", "2r", 0, 0.5, 0.2479], ["Mn", "1f", 0.5, 0.5, 0], ["Mn", "2s", 0.5, 0, 0.2505], ["Co", "1h", 0.5, 0.5, 0.5]], "relaxed_in": "r²SCAN", "before_relaxation": {"source": "a calculated one from the Alexandria database", "space_group": "Pmmm", "cell": {"a": 3.066, "b": 4.338, "c": 8.66}, "sites": [["Ta", "1a", 0, 0, 0], ["Ta", "1c", 0, 0, 0.5], ["Ta", "2r", 0, 0.5, 0.2479], ["Mn", "1f", 0.5, 0.5, 0], ["Mn", "2s", 0.5, 0, 0.2509], ["Co", "1h", 0.5, 0.5, 0.5]]}}, "notes_on_the_results": {"notes": ["Its electrons could fill whole bands, but these overlap the next by at least 1.64 eV."]}, "run_times": {"relaxation_and_ground_state": ["The learned potential PET-OMat, first guess at the structure, which DFT may not use (8 atoms): 9 s on 4 vCPUs (AMD EPYC).", "Our DFT code, r²SCAN single point, 15 runs (8 atoms): from 12 s (420 k-points, light settings) to 44 s (360 k-points, spin-polarised, light settings) on 4 vCPUs (AMD EPYC), summing to 6.1 min.", "Our DFT code, r²SCAN single point, 15 runs (spin-polarised): from 12 s (8 atoms, 704 k-points) to 80 s (32 atoms, 192 k-points) on 16 vCPUs (AMD EPYC), summing to 6.2 min.", "Our DFT code, r²SCAN relaxation, 5 runs (spin-polarised): from 13 s (8 atoms, 324 k-points, 5 steps) to 79 s (32 atoms, 192 k-points, 4 steps) on 16 vCPUs (AMD EPYC), summing to 3.1 min.", "Our DFT code, r²SCAN single point with band energies (8 atoms, 768 k-points, bands at 336 k-points, spin-polarised): 20 s on 16 vCPUs (AMD EPYC).", "Our DFT code, r²SCAN single point with density of states (8 atoms, 216 k-points, 1,728-point k-mesh for the density of states, spin-polarised): 15 s on 16 vCPUs (AMD EPYC).", "Our DFT code, r²SCAN+SOC single point with density of states (8 atoms, 216 k-points, 1,728-point k-mesh for the density of states): 45 s on 16 vCPUs (AMD EPYC).", "Together these used 3.3 vCPU-hours."]}}